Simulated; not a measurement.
{"property": "migration barrier of a dopant or an impurity", "host": "SiGe", "host_structure": "ordered zinc-blende", "guest": "Ga", "defect": "interstitial Ga", "charge": 1, "unpaired_electrons": 0, "choice_of_charge": "A rough first look in r²SCAN tried the charges +3 and +1, and set aside +3, for which it had no lowest form that held its carriers. This one was taken as the only one left. It needn't be the stable one at a given Fermi level.", "definition": "The highest point of the lowest path that was found on which the guest can travel without end in at least one direction, counted from the defect's lowest form (a form is a relaxed local minimum), at a fixed charge and spin. As for diffusion in equilibrium, the path needn't pass through that form, though a guest that starts there has to get out of it first. The guest may take a host atom's site while that atom stays beside it (within 3.3 Å for the lowest form, unless the path has a lower one, and about 4.7 Å on the way, or 0.3 Å more in the larger cell). It leaves out the energy to form the defect, and any trapping at others.", "method": "Plane-wave PAW DFT in our DFT code, on the host's r²SCAN lattice, with the supercell fixed and all atoms free. Forms were relaxed from many starts and joined by climbing-image elastic bands, in r²SCAN at 420 eV, in 64 sites with 2×2×2 k-points. The search then went on from its low forms and hops in 216 sites with one mean-value k-point. In all it took 86 relaxations and 57 bands in r²SCAN. r²SCAN's barrier is from single points on the deciding structures, at 520 eV with 2×2×2 k-points. HSE06's adds to each of those the change from r²SCAN to HSE06 in the 64-site cell, where both relaxed the forms and the bands. HSE06 had no search of its own. The barrier has no spin polarisation. Single points at 420 eV, with the searches' k-points, then tested the lowest form and the highest saddle against r²SCAN's triplet and, if that lay under 2.5 eV above, against a start with opposite spins. Warnings about magnetism can come from those. A charged cell has a uniform background, and no correction, which would nearly cancel in a barrier. There is no zero-point, thermal, spin–orbit or added dispersion term.", "known_errors": "Against measured barriers of interstitials, r²SCAN missed 13 in covalent semiconductors, mostly silicon, by 0.11 eV on average (at worst 0.75 too low); 5 of H, Li and He in TiO₂, SnO₂ and In₂O₃ by 0.42 eV on average (at worst 1.15 too low); and 10 loosely measured ones, most in nitrides, by 0.43 eV on average (at worst 1.15 too low). HSE06 did about as well. None was of a halogen or in HfO₂, ZrO₂ or Al₂O₃, and a measured barrier can include trapping or be along a harder direction. The search can miss a lower form or path. A second one, with other random starts and twice the effort, moved 3 of 97 barriers by over 0.1 eV. VASP, on the same structures, came within 0.02 eV of 18 r²SCAN barriers of closed-shell defects in hosts with a gap, on average, and 0.11 at worst.", "migration_barrier_eV": {"r2SCAN": 1.42, "HSE06": 1.47}, "r2SCAN_barrier_is_for_travel": "in all three dimensions", "directions": {"about": "These are r²SCAN's as relaxed, and those by extent count from form A. Directions and planes are in the conventional cell, and stand for their equivalents, which together may span more dimensions than one path does. All but the lowest had a lighter search, and so are upper bounds.", "r2SCAN_barriers_by_extent_of_travel_eV": {"in all three dimensions": 1.44}}, "path": {"about": "Structures and energies here are r²SCAN's as relaxed, before the final single points, and energies count from form A. A letter stands for all of a form's copies by symmetry, and a hop may be taken either way. Up to five of the lowest forms are listed, with those on the path. Other atoms than those named may lie well off their sites.", "forms": {"A": {"r2SCAN_energy_eV": 0.0, "is": "Ga between the sites. Nearest to the guest are 4 Si at 2.50 to 2.51 Å and 6 Ge at 2.85 to 2.86 Å."}, "B": {"r2SCAN_energy_eV": 0.33, "is": "Ga 0.3 Å from a site of Si, with a displaced Si atom 2.4 Å from it. Nearest to the guest are 1 Ge at 2.36 Å, 1 Si at 2.37 Å and 3 Ge at 2.59 Å."}, "C": {"r2SCAN_energy_eV": 0.38, "is": "Ga between the sites. Nearest to the guest are 4 Ge at 2.56 Å and 6 Si at 2.82 to 2.83 Å."}, "D": {"r2SCAN_energy_eV": 0.6, "is": "Ga on a site of Ge, with a displaced Ge atom 2.7 Å from it. Nearest to the guest are 4 Si at 2.37 to 2.55 Å and 1 Ge at 2.67 Å."}, "E": {"r2SCAN_energy_eV": 0.69, "is": "Ga 0.3 Å from a site of Ge, with a displaced Ge atom 2.4 Å from it. Nearest to the guest are 1 Si at 2.32 Å, 1 Ge at 2.38 Å and 3 Si at 2.59 to 2.60 Å."}}, "hops": [{"hop": 1, "between": ["A", "C"], "largest_moves": "Ga by 2.4 Å", "r2SCAN_energies_along_it_eV": [0.0, 0.53, 1.44, 0.98, 0.52, 0.39], "is_the_highest": true}], "a_sequence_of_hops_that_repeats": [1, 1], "at_the_highest_saddle": "Nearest to the guest are 3 Si at 2.46 Å and 3 Ge at 2.54 Å."}, "r2SCAN_as_relaxed_by_sites_in_the_supercell_eV": {"64": 1.45, "216": 1.44, "64, for the larger cell's form and saddle": 1.45}, "structures": {"about": "The cells are the host's r²SCAN ones. The atoms are those within 4.5 Å of the guest, in Å from it, as r²SCAN relaxed them. The saddle needn't lie beside the lowest form.", "space_group": "F-43m (216)", "conventional_cell_ang": [[5.545, 0.0, 0.0], [0.0, 5.545, 0.0], [0.0, 0.0, 5.545]], "supercell_ang": [[0.0, 0.0, 16.635], [16.635, 0.0, 0.0], [0.0, 16.635, 0.0]], "lowest_form": ["Ga 0.00 0.00 0.00", "Si 1.44 1.44 1.45", "Si 1.44 -1.45 -1.44", "Si -1.45 1.44 -1.44", "Si -1.45 -1.45 1.45", "Ge 2.85 0.00 0.00", "Ge 0.00 2.85 0.00", "Ge 0.00 0.00 -2.85", "Ge 0.00 0.00 2.85", "Ge 0.00 -2.85 0.00", "Ge -2.86 0.00 0.00"], "highest_saddle": ["Ga 0.00 0.00 0.00", "Si -0.70 -2.25 0.70", "Si -0.70 0.70 -2.25", "Si 2.25 0.70 0.70", "Ge 0.85 2.23 -0.85", "Ge 0.86 -0.86 2.23", "Ge -2.23 -0.86 -0.86", "Ge -1.97 1.96 1.97", "Si -3.44 0.61 0.61", "Si -0.61 0.61 3.44", "Si -0.62 3.44 0.62", "Si 2.11 -2.11 -2.11", "Ge 3.53 -0.74 -0.74", "Ge 0.74 -0.74 -3.53", "Ge 0.74 -3.53 -0.74"]}, "warnings_in_any_run_including_those_set_aside": {"cutoff_below_recommended": "The cutoff of 420 eV is below the recommended 500 eV.", "neb_end_point": "The last end point has a residual force of 0.0661 eV/Å, so the barrier from this end point is underestimated.", "excitonic_instability": "This calculation may have missed a lower-energy state that has a band gap or unpaired electrons.", "lost_moment": "An atom or the cell lost its initial magnetic moment."}, "run_times": ["a first look at one charge, with several r²SCAN relaxations side by side, in our DFT code (65 atoms): 349 s on 16 vCPUs (AMD EPYC).", "a stretch of the search, which is many r²SCAN relaxations and elastic bands, in our DFT code, 4 runs (65 to 217 atoms): 1,871 to 6,518 s each on 16 vCPUs (AMD EPYC).", "r²SCAN single point, in our DFT code, 2 runs (65 atoms): 59 to 67 s each on 16 vCPUs (AMD EPYC).", "r²SCAN single point, at the higher cutoff and on the finer mesh, in our DFT code, 3 runs (217 atoms): 323 to 399 s each on 16 vCPUs (AMD EPYC).", "relaxations in r²SCAN and then in HSE06, in our DFT code (65 atoms): 165 s on 16 vCPUs (AMD EPYC).", "elastic bands in r²SCAN and then in HSE06, with their ends' relaxations, in our DFT code, 2 runs (65 atoms): 780 to 1,123 s each on 16 vCPUs (AMD EPYC).", "HSE06 single point, in our DFT code (65 atoms): 222 s on 16 vCPUs (AMD EPYC).", "r²SCAN single points that test a closed shell against spin-polarised states, in our DFT code (217 atoms): 825 s on 16 vCPUs (AMD EPYC).", "r²SCAN and HSE06 single points that test a closed shell against spin-polarised states, in our DFT code, 2 runs (65 atoms): 1,065 to 1,453 s each on 16 vCPUs (AMD EPYC)."]}